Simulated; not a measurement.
{"material": "amorphous Hf₀.₉Sr₀.₁O₁.₉ on 4H-SiC", "family": "amorphous insulators on GaN and silicon carbide", "design": {"channel": "4H-SiC", "host": "Hf", "guest": "Sr", "share": 0.1, "nitrogen": 0}, "what": "one periodic stack of amorphous Hf₀.₉Sr₀.₁O₁.₉ and 4H-SiC(0001), with two interfaces", "formula": "Hf29Sr3C120H24O73Si120", "method": "Quenched from the melt with the learned potential PET-MAD, and partly relaxed in r²SCAN with the channel's inner planes held. The barriers use this stack's line-up, HSE06 edges for the channel, and dielectric-dependent PBE0 edges for the vibrating glass. The channel is two mirrored halves, whose backs are capped with hydrogen and face each other across a gap.", "check_against_measurements": {"summary": "Barriers for holes were compared with 18 photoemission values from three groups, mostly of simple oxides on GaN. A change of insulator within one group's values was 0.63 eV off, against 1.03 eV for predicting no change, but among the metal oxides alone it was hardly better than predicting no change. Barriers for electrons failed the same check (1.6 eV off, no better than no change), and oxynitrides, the interface's own dipole and the other properties are unchecked.", "properties": {"barrier for holes": {"bar": "missed, with an error in a change of 0.63 eV, where 0.5 was allowed and predicting no change gives 1.03", "least_change_taken_as_resolved": "0.65 eV"}}, "failed": {"barrier for electrons": "an error in a change of 1.63 eV, against a bar of 0.50 and 1.60 for predicting no change"}}, "known_limit": "Against 12 measured cases on GaN and SiC, ten of this method's conduction edges were within about 0.8 eV, as often high as low. MgO's was about 3 eV too low, and that of an oxide of Al and Ti 1.5 eV too high. So a change in the barrier for electrons between insulators was no better than predicting none.", "caveats": ["By our own rule, a cell is partly crystallised if its cations' strongest Bragg peak is over half a perfect crystal's. Glassy ones have 0.15 to 0.4 of it, and some lie between.", "The hybrid's gaps of these glasses can miss those of real films by about 2 eV either way. Silica's is 9.9 eV against a measured 8.9 (Afanas'ev and Stesmans, 2000), and MgO's barriers on GaN are 2.3 eV for holes and 0.1 for electrons, against a measured 1.2 and 2.8 (Supardan and colleagues, 2019)."], "against_photoemission": "This very pair wasn't compared. In the check's HfO₂ on 4H-SiC, the insulator's conduction edge over the channel's valence edge is 0.23 eV above one group's measured value, and the barrier for holes is 0.57 eV above one group's measured value. This design may miss by another amount.", "quench_ps": 13.8, "partly_crystallised": false, "strongest_bragg_peak_of_the_cations": 0.239, "barriers_ev": {"electrons": 0.641, "holes": 2.354}, "r2scan_gap_at_one_k_point_ev": 2.949, "largest_force_left_ev_angstrom": 0.074, "structure_from_learned_potential": {"lattice_angstrom": [[9.228, 5.328, 0.0], [-9.228, 5.328, 0.0], [0.0, 0.0, 43.923]], "sites_fractional": [["Si", 0.0027, 0.4996, 0.6226], ["Si", 0.1668, 0.8307, 0.6239], ["Si", 0.0005, 0.9995, 0.6219], ["Si", 0.1718, 0.3326, 0.6244], ["Si", 0.3296, 0.664, 0.628], ["Si", 0.3325, 0.1632, 0.6242], ["Si", 0.5046, 0.5086, 0.6225], ["Si", 0.6714, 0.8374, 0.6252], ["Si", 0.5025, 0.005, 0.6256], ["Si", 0.6711, 0.3351, 0.623], ["Si", 0.8337, 0.6658, 0.6237], ["Si", 0.8382, 0.1678, 0.6229], ["C", 0.1691, 0.6668, 0.61], ["C", 0.3339, 0.9987, 0.6098], ["C", 0.1691, 0.1664, 0.6093], ["C", 0.334, 0.5024, 0.6101], ["C", 0.4992, 0.833, 0.6128], ["C", 0.5008, 0.3344, 0.6109], ["C", 0.6708, 0.6715, 0.6091], ["C", 0.8349, 0.0013, 0.6087], ["C", 0.6703, 0.1678, 0.6096], ["C", 0.8357, 0.5005, 0.6089], ["C", 0.0011, 0.8322, 0.6095], ["C", 0.0047, 0.3333, 0.6095], ["Si", 0.1678, 0.667, 0.5669], ["Si", 0.3333, 0.9996, 0.5668], ["Si", 0.1673, 0.1669, 0.5664], ["Si", 0.3331, 0.501, 0.567], ["Si", 0.4991, 0.8327, 0.5681], ["Si", 0.4998, 0.3333, 0.5669], ["Si", 0.6675, 0.6679, 0.5665], ["Si", 0.8331, 0.0, 0.5662], ["Si", 0.6672, 0.1666, 0.5666], ["Si", 0.8337, 0.5001, 0.5663], ["Si", 0.0001, 0.8328, 0.5665], ["Si", 0.0009, 0.3332, 0.5665], ["C", 0.1667, 0.5, 0.5524], ["C", 0.3333, 0.8333, 0.5524], ["C", 0.1667, 1.0, 0.5524], ["C", 0.3333, 0.3333, 0.5524], ["C", 0.5, 0.6667, 0.5524], ["C", 0.5, 0.1667, 0.5524], ["C", 0.6667, 0.5, 0.5524], ["C", 0.8333, 0.8333, 0.5524], ["C", 0.6667, 1.0, 0.5524], ["C", 0.8333, 0.3333, 0.5524], ["C", 0.0, 0.6667, 0.5524], ["C", 0.0, 0.1667, 0.5524], ["Si", 0.1667, 0.5, 0.5093], ["Si", 0.3333, 0.8333, 0.5093], ["Si", 0.1667, 1.0, 0.5093], ["Si", 0.3333, 0.3333, 0.5093], ["Si", 0.5, 0.6667, 0.5093], ["Si", 0.5, 0.1667, 0.5093], ["Si", 0.6667, 0.5, 0.5093], ["Si", 0.8333, 0.8333, 0.5093], ["Si", 0.6667, 1.0, 0.5093], ["Si", 0.8333, 0.3333, 0.5093], ["Si", 0.0, 0.6667, 0.5093], ["Si", 0.0, 0.1667, 0.5093], ["C", 0.1667, 0.6667, 0.4949], ["C", 0.3333, 0.0, 0.4949], ["C", 0.1667, 0.1667, 0.4949], ["C", 0.3333, 0.5, 0.4949], ["C", 0.5, 0.8333, 0.4949], ["C", 0.5, 0.3333, 0.4949], ["C", 0.6667, 0.6667, 0.4949], ["C", 0.8333, 0.0, 0.4949], ["C", 0.6667, 0.1667, 0.4949], ["C", 0.8333, 0.5, 0.4949], ["C", 0.0, 0.8333, 0.4949], ["C", 0.0, 0.3333, 0.4949], ["Si", 0.1667, 0.6667, 0.4519], ["Si", 0.3333, 0.0, 0.4519], ["Si", 0.1667, 0.1667, 0.4519], ["Si", 0.3333, 0.5, 0.4519], ["Si", 0.5, 0.8333, 0.4519], ["Si", 0.5, 0.3333, 0.4519], ["Si", 0.6667, 0.6667, 0.4519], ["Si", 0.8333, 0.0, 0.4519], ["Si", 0.6667, 0.1667, 0.4519], ["Si", 0.8333, 0.5, 0.4519], ["Si", 0.0, 0.8333, 0.4519], ["Si", 0.0, 0.3333, 0.4519], ["C", 1.0, 0.5, 0.4377], ["C", 0.1667, 0.8333, 0.4377], ["C", 0.0, 0.0, 0.4377], ["C", 0.1667, 0.3333, 0.4377], ["C", 0.3333, 0.6667, 0.4377], ["C", 0.3333, 0.1667, 0.4377], ["C", 0.5, 0.5, 0.4377], ["C", 0.6667, 0.8333, 0.4377], ["C", 0.5, 1.0, 0.4377], ["C", 0.6667, 0.3333, 0.4377], ["C", 0.8333, 0.6667, 0.4377], ["C", 0.8333, 0.1667, 0.4377], ["Si", 1.0, 0.5, 0.3946], ["Si", 0.1667, 0.8333, 0.3946], ["Si", 0.0, 0.0, 0.3946], ["Si", 0.1667, 0.3333, 0.3946], ["Si", 0.3333, 0.6667, 0.3946], ["Si", 0.3333, 0.1667, 0.3946], ["Si", 0.5, 0.5, 0.3946], ["Si", 0.6667, 0.8333, 0.3946], ["Si", 0.5, 1.0, 0.3946], ["Si", 0.6667, 0.3333, 0.3946], ["Si", 0.8333, 0.6667, 0.3946], ["Si", 0.8333, 0.1667, 0.3946], ["C", 0.1667, 0.6667, 0.3803], ["C", 0.3333, 0.0, 0.3803], ["C", 0.1667, 0.1667, 0.3803], ["C", 0.3333, 0.5, 0.3803], ["C", 0.5, 0.8333, 0.3803], ["C", 0.5, 0.3333, 0.3803], ["C", 0.6667, 0.6667, 0.3803], ["C", 0.8333, 0.0, 0.3803], ["C", 0.6667, 0.1667, 0.3803], ["C", 0.8333, 0.5, 0.3803], ["C", 0.0, 0.8333, 0.3803], ["C", 0.0, 0.3333, 0.3803], ["H", 0.1667, 0.6667, 0.3559], ["H", 0.3333, 0.0, 0.3559], ["H", 0.1667, 0.1667, 0.3559], ["H", 0.3333, 0.5, 0.3559], ["H", 0.5, 0.8333, 0.3559], ["H", 0.5, 0.3333, 0.3559], ["H", 0.6667, 0.6667, 0.3559], ["H", 0.8333, 0.0, 0.3559], ["H", 0.6667, 0.1667, 0.3559], ["H", 0.8333, 0.5, 0.3559], ["H", 0.0, 0.8333, 0.3559], ["H", 0.0, 0.3333, 0.3559], ["Si", 0.9949, 0.5009, 0.0006], ["Si", 0.1642, 0.8366, 0.0006], ["Si", 0.9978, 0.0036, 0.0013], ["Si", 0.1608, 0.3363, 0.0006], ["Si", 0.3337, 0.6723, 0.9979], ["Si", 0.3281, 0.1727, 0.9977], ["Si", 0.493, 0.5004, 0.9988], ["Si", 0.6639, 0.8353, 0.0009], ["Si", 0.4942, 0.0019, 0.9991], ["Si", 0.6653, 0.335, 0.9991], ["Si", 0.8282, 0.6694, 0.0012], ["Si", 0.8266, 0.1655, 0.9988], ["C", 0.166, 0.669, 0.0135], ["C", 0.3293, 0.0049, 0.0133], ["C", 0.1645, 0.1707, 0.0146], ["C", 0.3298, 0.504, 0.0137], ["C", 0.4972, 0.8364, 0.0139], ["C", 0.4975, 0.3358, 0.0127], ["C", 0.6601, 0.6663, 0.0141], ["C", 0.8297, 0.0018, 0.0148], ["C", 0.6623, 0.167, 0.0136], ["C", 0.8292, 0.5017, 0.0147], ["C", 0.9979, 0.8354, 0.0147], ["C", 0.9929, 0.3329, 0.0139], ["Si", 0.1671, 0.6671, 0.057], ["Si", 0.3327, 0.0014, 0.0568], ["Si", 0.1669, 0.1675, 0.0573], ["Si", 0.3331, 0.5012, 0.0569], ["Si", 0.4993, 0.8338, 0.057], ["Si", 0.4995, 0.3337, 0.0565], ["Si", 0.6651, 0.666, 0.0573], ["Si", 0.8326, 0.0006, 0.0575], ["Si", 0.666, 0.1665, 0.0568], ["Si", 0.8324, 0.4999, 0.0574], ["Si", 0.0, 0.8337, 0.0575], ["Si", 0.9984, 0.3328, 0.0571], ["C", 0.1667, 0.5, 0.0715], ["C", 0.3333, 0.8333, 0.0715], ["C", 0.1667, 1.0, 0.0715], ["C", 0.3333, 0.3333, 0.0715], ["C", 0.5, 0.6667, 0.0715], ["C", 0.5, 0.1667, 0.0715], ["C", 0.6667, 0.5, 0.0715], ["C", 0.8333, 0.8333, 0.0715], ["C", 0.6667, 1.0, 0.0715], ["C", 0.8333, 0.3333, 0.0715], ["C", 0.0, 0.6667, 0.0715], ["C", 0.0, 0.1667, 0.0715], ["Si", 0.1667, 0.5, 0.1146], ["Si", 0.3333, 0.8333, 0.1146], ["Si", 0.1667, 1.0, 0.1146], ["Si", 0.3333, 0.3333, 0.1146], ["Si", 0.5, 0.6667, 0.1146], ["Si", 0.5, 0.1667, 0.1146], ["Si", 0.6667, 0.5, 0.1146], ["Si", 0.8333, 0.8333, 0.1146], ["Si", 0.6667, 1.0, 0.1146], ["Si", 0.8333, 0.3333, 0.1146], ["Si", 0.0, 0.6667, 0.1146], ["Si", 0.0, 0.1667, 0.1146], ["C", 0.1667, 0.6667, 0.129], ["C", 0.3333, 0.0, 0.129], ["C", 0.1667, 0.1667, 0.129], ["C", 0.3333, 0.5, 0.129], ["C", 0.5, 0.8333, 0.129], ["C", 0.5, 0.3333, 0.129], ["C", 0.6667, 0.6667, 0.129], ["C", 0.8333, 0.0, 0.129], ["C", 0.6667, 0.1667, 0.129], ["C", 0.8333, 0.5, 0.129], ["C", 0.0, 0.8333, 0.129], ["C", 0.0, 0.3333, 0.129], ["Si", 0.1667, 0.6667, 0.172], ["Si", 0.3333, 0.0, 0.172], ["Si", 0.1667, 0.1667, 0.172], ["Si", 0.3333, 0.5, 0.172], ["Si", 0.5, 0.8333, 0.172], ["Si", 0.5, 0.3333, 0.172], ["Si", 0.6667, 0.6667, 0.172], ["Si", 0.8333, 0.0, 0.172], ["Si", 0.6667, 0.1667, 0.172], ["Si", 0.8333, 0.5, 0.172], ["Si", 0.0, 0.8333, 0.172], ["Si", 0.0, 0.3333, 0.172], ["C", 1.0, 0.5, 0.1862], ["C", 0.1667, 0.8333, 0.1862], ["C", 0.0, 0.0, 0.1862], ["C", 0.1667, 0.3333, 0.1862], ["C", 0.3333, 0.6667, 0.1862], ["C", 0.3333, 0.1667, 0.1862], ["C", 0.5, 0.5, 0.1862], ["C", 0.6667, 0.8333, 0.1862], ["C", 0.5, 1.0, 0.1862], ["C", 0.6667, 0.3333, 0.1862], ["C", 0.8333, 0.6667, 0.1862], ["C", 0.8333, 0.1667, 0.1862], ["Si", 1.0, 0.5, 0.2293], ["Si", 0.1667, 0.8333, 0.2293], ["Si", 0.0, 0.0, 0.2293], ["Si", 0.1667, 0.3333, 0.2293], ["Si", 0.3333, 0.6667, 0.2293], ["Si", 0.3333, 0.1667, 0.2293], ["Si", 0.5, 0.5, 0.2293], ["Si", 0.6667, 0.8333, 0.2293], ["Si", 0.5, 1.0, 0.2293], ["Si", 0.6667, 0.3333, 0.2293], ["Si", 0.8333, 0.6667, 0.2293], ["Si", 0.8333, 0.1667, 0.2293], ["C", 0.1667, 0.6667, 0.2437], ["C", 0.3333, 0.0, 0.2437], ["C", 0.1667, 0.1667, 0.2437], ["C", 0.3333, 0.5, 0.2437], ["C", 0.5, 0.8333, 0.2437], ["C", 0.5, 0.3333, 0.2437], ["C", 0.6667, 0.6667, 0.2437], ["C", 0.8333, 0.0, 0.2437], ["C", 0.6667, 0.1667, 0.2437], ["C", 0.8333, 0.5, 0.2437], ["C", 0.0, 0.8333, 0.2437], ["C", 0.0, 0.3333, 0.2437], ["H", 0.1667, 0.6667, 0.268], ["H", 0.3333, 0.0, 0.268], ["H", 0.1667, 0.1667, 0.268], ["H", 0.3333, 0.5, 0.268], ["H", 0.5, 0.8333, 0.268], ["H", 0.5, 0.3333, 0.268], ["H", 0.6667, 0.6667, 0.268], ["H", 0.8333, 0.0, 0.268], ["H", 0.6667, 0.1667, 0.268], ["H", 0.8333, 0.5, 0.268], ["H", 0.0, 0.8333, 0.268], ["H", 0.0, 0.3333, 0.268], ["O", 0.0657, 0.185, 0.9097], ["O", 0.6766, 0.8306, 0.9085], ["O", 0.8528, 0.1713, 0.6611], ["O", 0.6668, 0.6255, 0.8427], ["O", 0.7542, 0.9027, 0.8535], ["O", 0.4189, 0.7688, 0.8999], ["O", 0.319, 0.1906, 0.9606], ["O", 0.7036, 0.3092, 0.7149], ["O", 0.3043, 0.645, 0.6659], ["O", 0.8435, 0.4855, 0.8436], ["O", 0.3285, 0.4948, 0.9069], ["Hf", 0.9328, 0.1566, 0.81], ["O", 0.8188, 0.2011, 0.8407], ["O", 0.2543, 0.982, 0.9037], ["O", 0.3225, 0.1454, 0.662], ["Hf", 0.6527, 0.0143, 0.7516], ["Hf", 0.7848, 0.7461, 0.8822], ["O", 0.5466, 0.8072, 0.7755], ["Hf", 0.2632, 0.3042, 0.9323], ["O", 0.3649, 0.4855, 0.8436], ["O", 0.8694, 0.6255, 0.9011], ["Hf", 0.4291, 0.1209, 0.876], ["O", 0.4924, 0.0379, 0.7804], ["O", 0.3988, 0.5398, 0.7307], ["Sr", 0.9497, 0.8413, 0.7566], ["Hf", 0.6187, 0.1826, 0.8118], ["O", 0.987, 0.5072, 0.9635], ["Hf", 0.7502, 0.5377, 0.8119], ["O", 0.0967, 0.4458, 0.8665], ["Hf", 0.5986, 0.9311, 0.8758], ["Hf", 0.7256, 0.5116, 0.6942], ["O", 0.5831, 0.297, 0.8985], ["Hf", 0.3589, 0.4415, 0.6894], ["O", 0.8285, 0.1512, 0.7202], ["O", 0.6791, 0.3378, 0.6606], ["Hf", 0.8429, 0.9943, 0.9361], ["O", 0.9913, 0.007, 0.9646], ["Hf", 0.3057, 0.6058, 0.8669], ["Hf", 0.6923, 0.2335, 0.9253], ["O", 0.0832, 0.4407, 0.7136], ["Hf", 0.5937, 0.6829, 0.7446], ["O", 0.0046, 0.4933, 0.6596], ["O", 0.475, 0.5014, 0.9608], ["Hf", 0.4857, 0.4267, 0.8671], ["O", 0.5122, 0.5373, 0.6595], ["Sr", 0.9082, 0.4127, 0.7613], ["Hf", 0.1477, 0.9823, 0.6894], ["Hf", 0.5074, 0.1725, 0.6938], ["O", 0.0383, 0.1467, 0.8491], ["O", 0.8135, 0.1502, 0.9609], ["Hf", 0.8415, 0.0029, 0.691], ["O", 0.1885, 0.9136, 0.7824], ["O", 0.7694, 0.165, 0.7835], ["O", 0.7752, 0.0969, 0.9025], ["O", 0.5081, 0.0358, 0.6619], ["O", 0.6971, 0.8779, 0.7252], ["O", 0.4775, 0.996, 0.962], ["Hf", 0.502, 0.662, 0.9316], ["O", 0.19, 0.3298, 0.6618], ["O", 0.5285, 0.0424, 0.848], ["O", 0.0045, 0.0061, 0.7148], ["O", 0.6478, 0.6345, 0.7854], ["O", 0.0002, 0.9998, 0.6592], ["Sr", 0.2741, 0.5528, 0.7769], ["O", 0.265, 0.7189, 0.7384], ["Hf", 0.1245, 0.8303, 0.8243], ["O", 0.8227, 0.6528, 0.6606], ["O", 0.9229, 0.5454, 0.7089], ["O", 0.0637, 0.3342, 0.7888], ["O", 0.1613, 0.8287, 0.9621], ["Hf", 0.9866, 0.5581, 0.8756], ["O", 0.9447, 0.674, 0.7962], ["O", 0.5938, 0.5761, 0.8995], ["O", 0.3538, 0.6933, 0.9598], ["Hf", 0.6519, 0.7886, 0.8153], ["Hf", 0.1103, 0.039, 0.8779], ["O", 0.8819, 0.3716, 0.9027], ["O", 0.8358, 0.9498, 0.793], ["O", 0.142, 0.6856, 0.9098], ["O", 0.1591, 0.3419, 0.9636], ["O", 0.4819, 0.7689, 0.8417], ["Hf", 0.9814, 0.6598, 0.9405], ["O", 0.9789, 0.8292, 0.8538], ["O", 0.8331, 0.678, 0.9642], ["O", 0.3163, 0.2416, 0.8861], ["Hf", 0.1442, 0.6503, 0.6977], ["O", 0.5178, 0.0341, 0.9063], ["O", 0.1771, 0.696, 0.8452], ["Hf", 0.3137, 0.9254, 0.7476], ["O", 0.6746, 0.3294, 0.962], ["O", 0.1592, 0.823, 0.6618], ["Hf", 0.9538, 0.2437, 0.8788], ["O", 0.2463, 0.0246, 0.8451], ["O", 0.7398, 0.6474, 0.7262], ["Hf", 0.3278, 0.869, 0.9291], ["O", 0.6956, 0.8586, 0.6618], ["O", 0.9433, 0.9134, 0.9067], ["O", 0.3183, 0.0857, 0.7193], ["O", 0.6678, 0.8339, 0.9631], ["O", 0.4948, 0.3676, 0.7013], ["O", 0.5109, 0.0133, 0.7226], ["Hf", 0.8889, 0.3347, 0.6928], ["O", 0.5304, 0.2985, 0.8388], ["O", 0.1216, 0.8232, 0.7184], ["O", 0.6891, 0.3662, 0.7867]]}, "structure_after_r2scan": {"lattice_angstrom": [[9.228, 5.328, 0.0], [-9.228, 5.328, 0.0], [0.0, 0.0, 43.923]], "sites_fractional": [["Si", 0.0018, 0.4972, 0.6231], ["Si", 0.1659, 0.8297, 0.6236], ["Si", 0.0018, 0.9981, 0.6221], ["Si", 0.1715, 0.3328, 0.6252], ["Si", 0.3303, 0.6665, 0.627], ["Si", 0.334, 0.167, 0.6243], ["Si", 0.5026, 0.5047, 0.6227], ["Si", 0.6711, 0.8353, 0.6251], ["Si", 0.5017, 0.0029, 0.6251], ["Si", 0.6694, 0.3331, 0.6227], ["Si", 0.8339, 0.6637, 0.624], ["Si", 0.8387, 0.1651, 0.6234], ["C", 0.167, 0.6653, 0.6098], ["C", 0.3333, 0.9998, 0.6103], ["C", 0.1689, 0.1666, 0.6096], ["C", 0.3338, 0.5021, 0.6104], ["C", 0.5004, 0.8331, 0.6122], ["C", 0.5007, 0.3338, 0.6101], ["C", 0.6696, 0.6687, 0.6097], ["C", 0.8357, 0.9995, 0.609], ["C", 0.6704, 0.1659, 0.6099], ["C", 0.8356, 0.4988, 0.6091], ["C", 0.0004, 0.8307, 0.6094], ["C", 0.0041, 0.3319, 0.6099], ["Si", 0.1669, 0.6664, 0.5668], ["Si", 0.3331, 0.9999, 0.567], ["Si", 0.1673, 0.167, 0.5666], ["Si", 0.3328, 0.5007, 0.5671], ["Si", 0.4996, 0.8328, 0.5678], ["Si", 0.4996, 0.3331, 0.5667], ["Si", 0.6672, 0.6674, 0.5667], ["Si", 0.8334, 0.9998, 0.5664], ["Si", 0.6675, 0.1662, 0.5668], ["Si", 0.8339, 0.4999, 0.5664], ["Si", 0.9998, 0.8324, 0.5665], ["Si", 0.001, 0.3329, 0.5667], ["C", 0.1667, 0.5, 0.5524], ["C", 0.3333, 0.8333, 0.5524], ["C", 0.1667, 1.0, 0.5524], ["C", 0.3333, 0.3333, 0.5524], ["C", 0.5, 0.6667, 0.5524], ["C", 0.5, 0.1667, 0.5524], ["C", 0.6667, 0.5, 0.5524], ["C", 0.8333, 0.8333, 0.5524], ["C", 0.6667, 1.0, 0.5524], ["C", 0.8333, 0.3333, 0.5524], ["C", 0.0, 0.6667, 0.5524], ["C", 0.0, 0.1667, 0.5524], ["Si", 0.1667, 0.5, 0.5093], ["Si", 0.3333, 0.8333, 0.5093], ["Si", 0.1667, 1.0, 0.5093], ["Si", 0.3333, 0.3333, 0.5093], ["Si", 0.5, 0.6667, 0.5093], ["Si", 0.5, 0.1667, 0.5093], ["Si", 0.6667, 0.5, 0.5093], ["Si", 0.8333, 0.8333, 0.5093], ["Si", 0.6667, 1.0, 0.5093], ["Si", 0.8333, 0.3333, 0.5093], ["Si", 0.0, 0.6667, 0.5093], ["Si", 0.0, 0.1667, 0.5093], ["C", 0.1667, 0.6667, 0.4949], ["C", 0.3333, 0.0, 0.4949], ["C", 0.1667, 0.1667, 0.4949], ["C", 0.3333, 0.5, 0.4949], ["C", 0.5, 0.8333, 0.4949], ["C", 0.5, 0.3333, 0.4949], ["C", 0.6667, 0.6667, 0.4949], ["C", 0.8333, 0.0, 0.4949], ["C", 0.6667, 0.1667, 0.4949], ["C", 0.8333, 0.5, 0.4949], ["C", 0.0, 0.8333, 0.4949], ["C", 0.0, 0.3333, 0.4949], ["Si", 0.1667, 0.6667, 0.4519], ["Si", 0.3333, 0.0, 0.4519], ["Si", 0.1667, 0.1667, 0.4519], ["Si", 0.3333, 0.5, 0.4519], ["Si", 0.5, 0.8333, 0.4519], ["Si", 0.5, 0.3333, 0.4519], ["Si", 0.6667, 0.6667, 0.4519], ["Si", 0.8333, 0.0, 0.4519], ["Si", 0.6667, 0.1667, 0.4519], ["Si", 0.8333, 0.5, 0.4519], ["Si", 0.0, 0.8333, 0.4519], ["Si", 0.0, 0.3333, 0.4519], ["C", 1.0, 0.5, 0.4377], ["C", 0.1667, 0.8333, 0.4377], ["C", 0.0, 0.0, 0.4377], ["C", 0.1667, 0.3333, 0.4377], ["C", 0.3333, 0.6667, 0.4377], ["C", 0.3333, 0.1667, 0.4377], ["C", 0.5, 0.5, 0.4377], ["C", 0.6667, 0.8333, 0.4377], ["C", 0.5, 1.0, 0.4377], ["C", 0.6667, 0.3333, 0.4377], ["C", 0.8333, 0.6667, 0.4377], ["C", 0.8333, 0.1667, 0.4377], ["Si", 1.0, 0.5, 0.3946], ["Si", 0.1667, 0.8333, 0.3946], ["Si", 0.0, 0.0, 0.3946], ["Si", 0.1667, 0.3333, 0.3946], ["Si", 0.3333, 0.6667, 0.3946], ["Si", 0.3333, 0.1667, 0.3946], ["Si", 0.5, 0.5, 0.3946], ["Si", 0.6667, 0.8333, 0.3946], ["Si", 0.5, 1.0, 0.3946], ["Si", 0.6667, 0.3333, 0.3946], ["Si", 0.8333, 0.6667, 0.3946], ["Si", 0.8333, 0.1667, 0.3946], ["C", 0.1667, 0.6667, 0.3803], ["C", 0.3333, 0.0, 0.3803], ["C", 0.1667, 0.1667, 0.3803], ["C", 0.3333, 0.5, 0.3803], ["C", 0.5, 0.8333, 0.3803], ["C", 0.5, 0.3333, 0.3803], ["C", 0.6667, 0.6667, 0.3803], ["C", 0.8333, 0.0, 0.3803], ["C", 0.6667, 0.1667, 0.3803], ["C", 0.8333, 0.5, 0.3803], ["C", 0.0, 0.8333, 0.3803], ["C", 0.0, 0.3333, 0.3803], ["H", 0.1667, 0.6667, 0.3559], ["H", 0.3333, 0.0, 0.3559], ["H", 0.1667, 0.1667, 0.3559], ["H", 0.3333, 0.5, 0.3559], ["H", 0.5, 0.8333, 0.3559], ["H", 0.5, 0.3333, 0.3559], ["H", 0.6667, 0.6667, 0.3559], ["H", 0.8333, 0.0, 0.3559], ["H", 0.6667, 0.1667, 0.3559], ["H", 0.8333, 0.5, 0.3559], ["H", 0.0, 0.8333, 0.3559], ["H", 0.0, 0.3333, 0.3559], ["Si", 0.9962, 0.4999, 0.0004], ["Si", 0.1666, 0.8345, 0.0008], ["Si", 0.0002, 0.0013, 0.0016], ["Si", 0.1626, 0.3337, 0.0005], ["Si", 0.3359, 0.6695, 0.9983], ["Si", 0.33, 0.1696, 0.9984], ["Si", 0.4955, 0.4974, 0.9996], ["Si", 0.6655, 0.8328, 0.001], ["Si", 0.4962, 0.9999, 0.9994], ["Si", 0.6671, 0.3316, 0.9989], ["Si", 0.8296, 0.6672, 0.0012], ["Si", 0.8283, 0.1622, 0.9987], ["C", 0.1676, 0.6668, 0.0135], ["C", 0.3312, 0.0026, 0.0135], ["C", 0.166, 0.1687, 0.0148], ["C", 0.3312, 0.5012, 0.0137], ["C", 0.4992, 0.8345, 0.014], ["C", 0.4998, 0.333, 0.0129], ["C", 0.662, 0.6646, 0.0144], ["C", 0.8316, 0.9995, 0.0147], ["C", 0.6644, 0.1647, 0.0137], ["C", 0.8302, 0.4996, 0.0146], ["C", 0.9997, 0.8333, 0.0147], ["C", 0.9947, 0.3315, 0.0134], ["Si", 0.1673, 0.6665, 0.0569], ["Si", 0.3329, 0.0009, 0.0569], ["Si", 0.167, 0.1671, 0.0574], ["Si", 0.333, 0.5007, 0.057], ["Si", 0.4997, 0.8334, 0.0571], ["Si", 0.5, 0.3332, 0.0566], ["Si", 0.6654, 0.6658, 0.0574], ["Si", 0.8327, 0.0002, 0.0574], ["Si", 0.6664, 0.1661, 0.0569], ["Si", 0.8323, 0.4995, 0.0573], ["Si", 0.0003, 0.8333, 0.0575], ["Si", 0.9984, 0.3325, 0.0569], ["C", 0.1667, 0.5, 0.0715], ["C", 0.3333, 0.8333, 0.0715], ["C", 0.1667, 1.0, 0.0715], ["C", 0.3333, 0.3333, 0.0715], ["C", 0.5, 0.6667, 0.0715], ["C", 0.5, 0.1667, 0.0715], ["C", 0.6667, 0.5, 0.0715], ["C", 0.8333, 0.8333, 0.0715], ["C", 0.6667, 1.0, 0.0715], ["C", 0.8333, 0.3333, 0.0715], ["C", 0.0, 0.6667, 0.0715], ["C", 0.0, 0.1667, 0.0715], ["Si", 0.1667, 0.5, 0.1146], ["Si", 0.3333, 0.8333, 0.1146], ["Si", 0.1667, 1.0, 0.1146], ["Si", 0.3333, 0.3333, 0.1146], ["Si", 0.5, 0.6667, 0.1146], ["Si", 0.5, 0.1667, 0.1146], ["Si", 0.6667, 0.5, 0.1146], ["Si", 0.8333, 0.8333, 0.1146], ["Si", 0.6667, 1.0, 0.1146], ["Si", 0.8333, 0.3333, 0.1146], ["Si", 0.0, 0.6667, 0.1146], ["Si", 0.0, 0.1667, 0.1146], ["C", 0.1667, 0.6667, 0.129], ["C", 0.3333, 0.0, 0.129], ["C", 0.1667, 0.1667, 0.129], ["C", 0.3333, 0.5, 0.129], ["C", 0.5, 0.8333, 0.129], ["C", 0.5, 0.3333, 0.129], ["C", 0.6667, 0.6667, 0.129], ["C", 0.8333, 0.0, 0.129], ["C", 0.6667, 0.1667, 0.129], ["C", 0.8333, 0.5, 0.129], ["C", 0.0, 0.8333, 0.129], ["C", 0.0, 0.3333, 0.129], ["Si", 0.1667, 0.6667, 0.172], ["Si", 0.3333, 0.0, 0.172], ["Si", 0.1667, 0.1667, 0.172], ["Si", 0.3333, 0.5, 0.172], ["Si", 0.5, 0.8333, 0.172], ["Si", 0.5, 0.3333, 0.172], ["Si", 0.6667, 0.6667, 0.172], ["Si", 0.8333, 0.0, 0.172], ["Si", 0.6667, 0.1667, 0.172], ["Si", 0.8333, 0.5, 0.172], ["Si", 0.0, 0.8333, 0.172], ["Si", 0.0, 0.3333, 0.172], ["C", 1.0, 0.5, 0.1862], ["C", 0.1667, 0.8333, 0.1862], ["C", 0.0, 0.0, 0.1862], ["C", 0.1667, 0.3333, 0.1862], ["C", 0.3333, 0.6667, 0.1862], ["C", 0.3333, 0.1667, 0.1862], ["C", 0.5, 0.5, 0.1862], ["C", 0.6667, 0.8333, 0.1862], ["C", 0.5, 1.0, 0.1862], ["C", 0.6667, 0.3333, 0.1862], ["C", 0.8333, 0.6667, 0.1862], ["C", 0.8333, 0.1667, 0.1862], ["Si", 1.0, 0.5, 0.2293], ["Si", 0.1667, 0.8333, 0.2293], ["Si", 0.0, 0.0, 0.2293], ["Si", 0.1667, 0.3333, 0.2293], ["Si", 0.3333, 0.6667, 0.2293], ["Si", 0.3333, 0.1667, 0.2293], ["Si", 0.5, 0.5, 0.2293], ["Si", 0.6667, 0.8333, 0.2293], ["Si", 0.5, 1.0, 0.2293], ["Si", 0.6667, 0.3333, 0.2293], ["Si", 0.8333, 0.6667, 0.2293], ["Si", 0.8333, 0.1667, 0.2293], ["C", 0.1667, 0.6667, 0.2437], ["C", 0.3333, 0.0, 0.2437], ["C", 0.1667, 0.1667, 0.2437], ["C", 0.3333, 0.5, 0.2437], ["C", 0.5, 0.8333, 0.2437], ["C", 0.5, 0.3333, 0.2437], ["C", 0.6667, 0.6667, 0.2437], ["C", 0.8333, 0.0, 0.2437], ["C", 0.6667, 0.1667, 0.2437], ["C", 0.8333, 0.5, 0.2437], ["C", 0.0, 0.8333, 0.2437], ["C", 0.0, 0.3333, 0.2437], ["H", 0.1667, 0.6667, 0.268], ["H", 0.3333, 0.0, 0.268], ["H", 0.1667, 0.1667, 0.268], ["H", 0.3333, 0.5, 0.268], ["H", 0.5, 0.8333, 0.268], ["H", 0.5, 0.3333, 0.268], ["H", 0.6667, 0.6667, 0.268], ["H", 0.8333, 0.0, 0.268], ["H", 0.6667, 0.1667, 0.268], ["H", 0.8333, 0.5, 0.268], ["H", 0.0, 0.8333, 0.268], ["H", 0.0, 0.3333, 0.268], ["O", 0.0676, 0.1669, 0.9099], ["O", 0.684, 0.8148, 0.9087], ["O", 0.8578, 0.1624, 0.6616], ["O", 0.676, 0.606, 0.8427], ["O", 0.7591, 0.8831, 0.8531], ["O", 0.4234, 0.7517, 0.8999], ["O", 0.3218, 0.1835, 0.9612], ["O", 0.7423, 0.3013, 0.7118], ["O", 0.3064, 0.6628, 0.6641], ["O", 0.854, 0.4716, 0.8444], ["O", 0.3329, 0.4811, 0.9082], ["Hf", 0.9415, 0.1377, 0.8098], ["O", 0.8256, 0.1834, 0.84], ["O", 0.26, 0.9663, 0.904], ["O", 0.3305, 0.17, 0.6634], ["Hf", 0.6666, 0.993, 0.7524], ["Hf", 0.7907, 0.7306, 0.8821], ["O", 0.554, 0.7815, 0.7744], ["Hf", 0.2623, 0.2906, 0.9327], ["O", 0.3736, 0.4634, 0.8455], ["O", 0.8726, 0.6088, 0.901], ["Hf", 0.4355, 0.1021, 0.8763], ["O", 0.5043, 0.0164, 0.7816], ["O", 0.4155, 0.5118, 0.7271], ["Sr", 0.9635, 0.824, 0.7565], ["Hf", 0.63, 0.164, 0.8128], ["O", 0.9886, 0.51, 0.9633], ["Hf", 0.7607, 0.5201, 0.812], ["O", 0.1036, 0.4281, 0.8681], ["Hf", 0.6028, 0.9108, 0.8758], ["Hf", 0.76, 0.5042, 0.6942], ["O", 0.5872, 0.2802, 0.8987], ["Hf", 0.3688, 0.3857, 0.6894], ["O", 0.8525, 0.1375, 0.7213], ["O", 0.6727, 0.333, 0.6598], ["Hf", 0.8475, 0.982, 0.9361], ["O", 0.997, 0.0036, 0.9648], ["Hf", 0.3126, 0.5852, 0.8671], ["Hf", 0.6961, 0.2178, 0.9266], ["O", 0.1179, 0.4446, 0.7169], ["Hf", 0.6054, 0.66, 0.7431], ["O", 0.0026, 0.4856, 0.6606], ["O", 0.4811, 0.496, 0.9618], ["Hf", 0.4974, 0.4067, 0.868], ["O", 0.5021, 0.5139, 0.6602], ["Sr", 0.9128, 0.3952, 0.7622], ["Hf", 0.1611, 0.9807, 0.6896], ["Hf", 0.5356, 0.1695, 0.6943], ["O", 0.0433, 0.1279, 0.8493], ["O", 0.8149, 0.1414, 0.9606], ["Hf", 0.8483, 0.9876, 0.6907], ["O", 0.2017, 0.8987, 0.7828], ["O", 0.7791, 0.1471, 0.7836], ["O", 0.7797, 0.0786, 0.902], ["O", 0.5023, 0.0267, 0.6617], ["O", 0.7075, 0.8588, 0.7249], ["O", 0.482, 0.9938, 0.9623], ["Hf", 0.5073, 0.6494, 0.932], ["O", 0.1874, 0.3313, 0.6627], ["O", 0.5357, 0.0231, 0.8484], ["O", 0.0149, 0.9928, 0.7153], ["O", 0.6617, 0.6164, 0.7846], ["O", 0.0074, 0.9955, 0.6596], ["Sr", 0.2692, 0.525, 0.767], ["O", 0.2979, 0.7281, 0.7363], ["Hf", 0.1336, 0.8122, 0.8247], ["O", 0.8304, 0.6498, 0.6609], ["O", 0.9525, 0.5432, 0.7122], ["O", 0.0708, 0.3135, 0.7883], ["O", 0.1676, 0.8272, 0.9623], ["Hf", 0.9943, 0.541, 0.8773], ["O", 0.9558, 0.6537, 0.7961], ["O", 0.5986, 0.5616, 0.8998], ["O", 0.358, 0.6884, 0.9601], ["Hf", 0.6554, 0.7653, 0.8148], ["Hf", 0.1171, 0.0214, 0.878], ["O", 0.8846, 0.3513, 0.9028], ["O", 0.8399, 0.9308, 0.7925], ["O", 0.1451, 0.6745, 0.9109], ["O", 0.1618, 0.3352, 0.9634], ["O", 0.4889, 0.7485, 0.8419], ["Hf", 0.986, 0.6637, 0.9405], ["O", 0.9867, 0.8151, 0.8535], ["O", 0.8349, 0.676, 0.9641], ["O", 0.3217, 0.2245, 0.8864], ["Hf", 0.168, 0.6561, 0.6978], ["O", 0.5236, 0.0161, 0.9066], ["O", 0.1828, 0.6785, 0.8465], ["Hf", 0.3335, 0.9268, 0.7478], ["O", 0.6778, 0.3214, 0.9619], ["O", 0.1611, 0.8246, 0.6615], ["Hf", 0.9575, 0.2253, 0.8786], ["O", 0.2546, 0.0065, 0.8455], ["O", 0.7596, 0.6355, 0.7259], ["Hf", 0.3344, 0.855, 0.9302], ["O", 0.6954, 0.8519, 0.6617], ["O", 0.95, 0.8946, 0.9074], ["O", 0.3386, 0.0854, 0.7185], ["O", 0.67, 0.8288, 0.9631], ["O", 0.5346, 0.3611, 0.7046], ["O", 0.5378, 0.0169, 0.724], ["Hf", 0.9316, 0.328, 0.6943], ["O", 0.539, 0.2772, 0.8393], ["O", 0.1432, 0.8248, 0.7186], ["O", 0.6965, 0.3463, 0.7875]]}, "definitions": "The barrier for holes is the channel's valence edge less the insulator's, and that for electrons is the insulator's conduction edge less the channel's. By our own rule, the glass's valence edge passes over one filled level for every 20 anions, which in oxides usually puts it 0.2 to 0.7 eV under the highest, and with nitrogen can put it further. Its conduction edge passes over up to as many empty levels that are spread over fewer than ten atoms.", "run_times": ["r²SCAN and HSE06 on the channel's crystal (8 atoms): 8 s on 16 vCPUs (Intel Xeon).", "melt, quench and vibrations of the glass with PET-MAD, 6 runs (99 atoms): 795 to 2,281 s each on 4 vCPUs (AMD EPYC, Intel Xeon).", "r²SCAN relaxation of the glass in the DFT code, 6 runs (99 atoms): 167 to 501 s each on 16 vCPUs (AMD EPYC, Intel Xeon).", "levels of the glass in the DFT code, once with HSE06 and twice with dielectric-dependent PBE0, 6 runs (99 atoms): 521 to 1,054 s each on 16 vCPUs (AMD EPYC).", "melt and quench of the insulator on the channel with PET-MAD, 10 runs (273 atoms): 629 to 1,533 s each on 16 vCPUs (AMD EPYC, Intel Xeon).", "r²SCAN relaxation of the stack in the DFT code, 10 runs (369 atoms): 225 to 773 s each on 16 vCPUs (AMD EPYC)."]}